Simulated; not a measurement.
{"formula": "LaAu5S4", "space_group": "P-1", "property": "spin–orbit splittings at the band edges", "method": {"name": "r²SCAN with spin–orbit coupling", "program": "dft", "known_error": "In our tests on 11 semiconductors with no atom heavier than tellurium, r²SCAN's split-off energies were typically 5% under the measured ones (in Carrier and Wei, arXiv:cond-mat/0403409), while its gaps are usually too narrow, and its spin splittings have had only one test against measurement (Sakano et al., arXiv:1205.3005)."}, "notes": ["The bands, and so the gap, were made self-consistent with spin–orbit coupling, with no atom moved.", "The crystal has an inversion, which with time reversal keeps every level twofold, so no band's spins are split.", "Coordinates of k are in the reciprocal axes of the conventional cell.", "The remaining notes are on the crystal's structure and ground state.", "The gap in r²SCAN is typically 20 to 30% too narrow, by our tests.", "With spin–orbit coupling a gap in r²SCAN is usually too narrow, so it needn't be nearer the real one than the gap without."], "structure": {"cell": {"a": 4.51, "b": 7.112, "c": 7.604, "alpha": 74.98, "beta": 88.55, "gamma": 86.12}, "sites": [["La", "1a", 0, 0, 0], ["Au", "1b", 0, 0, 0.5], ["Au", "2i", 0.1697, 0.5159, 0.7952], ["Au", "2i", 0.4412, 0.2674, 0.5114], ["S", "2i", 0.1875, 0.2289, 0.2496], ["S", "2i", 0.4939, 0.2425, 0.8207]], "relaxed_in": "r²SCAN", "starting_structure": "a calculated one from the Alexandria database"}, "values": {"r²SCAN_gap_without_the_coupling_eV": 1.16, "r²SCAN_gap_with_the_coupling_eV": 1.05, "valence_top_at": "near k = (0.04, 0.46, 0.17)", "conduction_bottom_at": "near k = (0.46, 0.31, −0.33)", "valence_spin_splitting_meV": 0, "valence_spin_splitting_coefficient_α_eV_Å": 0, "conduction_spin_splitting_meV": 0, "conduction_spin_splitting_coefficient_α_eV_Å": 0}, "ground_state": {"method": "r²SCAN", "program": "dft", "energy_above_hull_meV_per_atom": 89, "magnetic_order": "none"}, "notes_on_the_results": {"notes": ["Without the coupling, neither edge is a threefold level that lies clear of the other bands, so no split-off energy is given."]}, "run_times": {"this_property": ["r²SCAN+SOC single point with band energies (10 atoms, 45 k-points, with a search for the band edges over many further k-points): 17 s on 16 vCPUs (AMD EPYC)."]}}